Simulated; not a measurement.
{"formula": "Th2Co7", "space_group": "R-3m", "property": "orbital make-up of the electronic states", "method": {"name": "r²SCAN, with Löwdin's projections of the states", "program": "our DFT code", "known_error": "In our tests on 61 crystals, our DFT code and VASP agreed within 0.05 eV on a centre and 1 point on a share nine times in ten, but another choice of orbitals often changes a share by 10 to 60% of itself, and typically moves a centre by 0.1 eV, or by 0.3 for an early metal's d and 0.7 for a metal's p."}, "notes": ["Our DFT code projects the states on free atoms' orbitals, made orthogonal by Löwdin's method, and our own script averages over energy, so counts and shares are approximate.", "A shell's centre is the mean energy of the middle 80% of its filled states, over all its element's atoms, and its marks are the means around their 10% and 90% points. Its count includes its share of the bonds, so a formally empty shell has one too.", "Energies are from the Fermi level, and states are counted down to −12 eV, or −17 for Th 6d. A shell may have gaps between its marks, so its centre is a mean and needn't be a level. Weight in a distant band can pull a mark far out, and the centre too.", "Densities of states are of both spins, and are converged to about 5%, except beside narrow peaks and in dips. Those at the Fermi level are averaged over about 0.1 eV, so beside a steep edge they take in its tail.", "The rest of the states lies in shells that aren't named, such as most elements' outer s, or in no orbital, as between the atoms. Most metals' empty p shells aren't projected on, so their neighbours' counts and shares take in part of that weight.", "The d shell of Th is wide enough to take in part of the neighbours' states, so its weight in the filled states and at the Fermi level can be too high.", "The f shell of Th is empty in the free atom, so its count is mixed in from other states, and its weight in the filled states and at the Fermi level depends much on the projection.", "These states are calculated without spin–orbit coupling, which would split Th 5f and Th 6d.", "The remaining notes are on the crystal's structure and ground state.", "r²SCAN puts the magnetic metals Cr, Fe and Co too low in energy beside many of their compounds, so one that has been made can seem unstable, most of all where that element is among its competing phases.", "r²SCAN can give a metal moments that are too large, or that the real one lacks, and can choose the wrong order."], "caution": "The crystal's structure or ground state is in some doubt; see the notes after the results.", "values": {"filled_shells": {"Th 6d": {"electrons_per_atom": 3.2, "centre_eV": -2.96, "lower_mark_eV": -5.2, "upper_mark_eV": -0.8}, "Th 5f": {"electrons_per_atom": 0.7, "centre_eV": -1.82, "lower_mark_eV": -3.8, "upper_mark_eV": -0.3}, "Co 3d": {"electrons_per_atom": 7.8, "centre_eV": -2.43, "lower_mark_eV": -4.2, "upper_mark_eV": -0.8}}, "states_at_the_fermi_level_per_eV_per_atom": 1.04, "mean_states_per_eV_per_atom_in_ranges_from_the_fermi_level": {"−1.5 to 0 eV": 1.17, "−0.3 to 0 eV": 0.95, "0 to 0.3 eV": 0.93, "0 to 1.5 eV": 1.04}, "shares_at_the_fermi_level_percent": {"Co 3d": 74, "Th 6d": 10, "Th 5f": 5, "the rest": 11}, "states_at_the_fermi_level_per_eV_per_atom_of_its_element": {"Th 6d": 0.46, "Th 5f": 0.25, "Co 3d": 0.99}}, "structure": {"cell": {"a": 4.918, "c": 38.347}, "sites": [["Th", "6c", 0, 0, 0.3528], ["Th", "6c", 0, 0, 0.4466], ["Co", "3a", 0, 0, 0], ["Co", "6c", 0, 0, 0.116], ["Co", "6c", 0, 0, 0.218], ["Co", "9d", 0.5, 0, 0.5], ["Co", "18h", 0.1659, 0.8341, 0.9403]], "relaxed_in": "r²SCAN", "starting_structure": "a calculated one from the Materials Project"}, "ground_state": {"method": "r²SCAN", "program": "our DFT code", "energy_above_hull_meV_per_atom": 46, "magnetic_order": "antiferromagnetic"}, "notes_on_the_results": {"notes": ["Within 1.5 eV of the Fermi level the density of states, per eV and atom and averaged over about 0.1 eV, is highest (1.76) at the lower end of that range. Within 1.5 eV of the Fermi level it is lowest (0.66) at the upper end of that range.", "The remaining notes are on the crystal's structure and ground state.", "In its magnetic order, a distortion shifts atoms by up to 0.02 Å, which is averaged out in the structure that is given."]}, "run_times": {"this_property": ["Our DFT code, r²SCAN single point with density of states (36 atoms, 8×8×8 k-mesh, 16×16×16 k-mesh for the density of states, spin-polarised): 79 min on 16 vCPUs (Intel Xeon)."]}}